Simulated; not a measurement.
{"formula": "SrCa2MoO6", "space_group": "P2_1/c", "property": "effective masses", "method": {"name": "r²SCAN without spin–orbit coupling or phonons, as the bare bands' conductivity masses, averaged over each edge's carriers at 300 K", "program": "The DFT code and BoltzTraP2 26.3.1", "known_error": "We have no test on bands as narrow as its holes', whose masses depend strongly on the functional, and whose real carriers often hop as small polarons, while in our tests the electrons' masses of 12 semiconductors were 8% off HSE06's."}, "notes": ["A carrier's mass is the harmonic mean over directions.", "The distance to the next band is the least at one k-point, among the states within 0.1 eV of the edge.", "Coordinates of k are in the reciprocal axes of the conventional cell.", "The remaining notes are on the crystal's structure and ground state.", "The gap in r²SCAN is typically 20 to 30% too narrow, by our tests."], "structure": {"cell": {"a": 5.567, "b": 6.001, "c": 9.801, "beta": 123.67}, "sites": [["Sr", "2a", 0, 0, 0], ["Ca", "4e", 0.2177, 0.05, 0.7287], ["Mo", "2d", 0.5, 0, 0.5], ["O", "4e", 0.1728, 0.1587, 0.4628], ["O", "4e", 0.2546, 0.7384, 0.4053], ["O", "4e", 0.41, 0.0877, 0.2866]], "relaxed_in": "r²SCAN", "starting_structure": "a calculated one from the Alexandria database"}, "values": {"electron_mass_mₑ": 1.4, "electron_masses_by_direction_mₑ": {"at 10° from a": 1.1, "along b": 1.3, "at 10° from the normal to the ab plane": 2.3}, "electron_density_of_states_mass_mₑ": 1.4, "effective_density_of_conduction_states_at_300_K_per_cm3": 4.2e+19, "conduction_bottom_at": "Γ", "distance_to_the_next_conduction_band_eV": 0.13, "hole_mass_mₑ": 5.2, "hole_masses_by_direction_mₑ": {"at 3° from the normal to the ab plane": 3.0, "along b": 7.7, "at 3° from a": 9.2}, "hole_density_of_states_mass_mₑ": 6.4, "effective_density_of_valence_states_at_300_K_per_cm3": 4.1e+20, "valence_top_at": "zone-boundary point k = (0.5, 0, 0)", "distance_to_the_next_valence_band_eV": 0.0}, "ground_state": {"method": "r²SCAN", "program": "dft", "energy_above_hull_meV_per_atom": 84, "magnetic_order": "none"}, "run_times": {"this_property": ["r²SCAN single point with band energies, 5 runs (20 atoms, 36 k-points): from 9 s (bands at 63 k-points) to 20 s (bands at 320 k-points) on 16 vCPUs (AMD EPYC), summing to 78 s.", "BoltzTraP2, band interpolation and Boltzmann transport (20 atoms, 11 bands, 582 irreducible k-points): 7 s on 4 vCPUs (AMD EPYC).", "Together these used 21 vCPU-minutes."]}}